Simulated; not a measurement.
{"formula": "CuSe6Cl2", "space_group": "P-1", "property": "magnetic ordering temperature, exchange couplings and magnons", "method": {"name": "r²SCAN+rVV10 fit to collinear orders' energies, with a classical Monte Carlo", "program": "The DFT code and UppASD 6.0.2", "known_error": "Our tests had too few crystals with such spins to give its error."}, "notes": ["The couplings are from the energies of collinear orders, with the relaxed crystal held. 16 runs were made, in cells of up to 36 atoms. The k-meshes have 24 to 48 points.", "The Curie–Weiss temperature is much rougher than an ordering temperature, and can have the wrong sign where couplings compete.", "With the same couplings, quantum spins S would have mean-field and Curie–Weiss temperatures (S + 1)/S times as large as these classical ones.", "The remaining notes are on the crystal's structure and ground state.", "r²SCAN binds monovalent Cu in halides too weakly against divalent Cu and the metal, by 0.3 to 0.5 eV for each Cu atom in our tests against measurement. So it makes the real CuCl, CuBr and CuI unstable, and halides with less Cu too stable.", "Without a U, the gap in r²SCAN+rVV10 of a compound with moments on an open d shell can be several times too narrow.", "r²SCAN+rVV10 can choose the wrong magnetic order, or give one to a crystal that really has none."], "caution": "Some of these results are doubtful; see the notes after them.", "structure": {"cell": {"a": 4.102, "b": 7.599, "c": 7.828, "alpha": 68.15, "beta": 87.21, "gamma": 82.31}, "sites": [["Cu", "1a", 0, 0, 0], ["Se", "2i", 0.0687, 0.5215, 0.7688], ["Se", "2i", 0.1589, 0.726, 0.284], ["Se", "2i", 0.1753, 0.2194, 0.4795], ["Cl", "2i", 0.4068, 0.8629, 0.8691]], "relaxed_in": "r²SCAN+rVV10", "starting_structure": "a calculated one, made by putting other elements into a structure from the Materials Project or the Crystallography Open Database and relaxing it with the learned potential PET-OMat"}, "values": {"neel_temperature_K": null}, "ground_state": {"method": "r²SCAN+rVV10", "program": "dft", "energy_above_hull_meV_per_atom": 29, "magnetic_order": "antiferromagnetic"}, "notes_on_the_results": {"notes": ["The fit is too poor for any of the figures below to be given as a value. Such a misfit comes from couplings of more than two spins, from orbitals that are filled differently in different orders, or from longer couplings than could be fitted.", "They are fitted to E = −Σ J e·e over pairs of unit vectors, so a positive J favours parallel spins. There are 5 couplings, out to 8.2 Å, which take in those of longer bonds. Of the couplings, 3 are too small to tell from none, and taken as none. The fit misses the energies by 1.8 meV per spin, where those energies span 11 meV per spin. The spins are Cu 1.0 μB, by the orders' net moments.", "The chief couplings in meV, each with the first atom's number of such neighbours and how their spins lie: Cu–Cu −1.77 (2 at 7.60 Å, opposed), −2.25 (2 at 8.14 Å, opposed).", "All of one atom's couplings add up to: Cu +8.03 meV. In such a sum each counts as positive where it favours this order. In the model, parallel spins lie 8.0 meV per spin above this order, with the structure held.", "In the model this order is stable against every small turn, so no spiral, canting or other order lies lower.", "In a classical Monte Carlo (UppASD) it orders at 13 K, against 31 K in mean field. In one direction its order has next to no stiffness, since its layers or chains are hardly coupled or since couplings cancel, and a lone layer or chain of such spins never quite orders. So the Monte Carlo's figure is only an estimate: the temperature at which the order spreads across the finite sample that was simulated, or across one of its layers. Whether and where the real crystal orders would depend on its anisotropy and on quantum fluctuations, which are left out. The Curie–Weiss temperature is −31 K for these classical spins.", "Magnons, by UppASD's linear spin-wave theory without anisotropy: their band is 16 meV wide, and long waves travel at 19 km/s in the fastest direction. The long waves' speed in the slowest direction couldn't be settled.", "The remaining notes are on the crystal's structure and ground state.", "The crystal's relaxation moved far from the starting structure."]}, "run_times": {"this_property": ["r²SCAN+rVV10 single point, 16 runs (spin-polarised): from 8 s (18 atoms, 48 k-points) to 58 s (36 atoms, 24 k-points) on 16 vCPUs, summing to 6.9 min.", "UppASD, classical Heisenberg Monte Carlo temperature scan with the model's ground state and spin waves (2 spins and 4 couplings per cell, supercells of some thousands of spins): 24 s on 16 vCPUs (AMD EPYC).", "Together these used 1.9 vCPU-hours."]}}